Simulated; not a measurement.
{"formula": "C16H12N2O8", "space_group": "P-1", "property": "point defect", "of": {"defect": "Cl on O's site", "site": ["O", "2i", 0.3112, 0.172, 0.7237]}, "method": {"name": "r²SCAN+rVV10 supercell at one k-point, searched from several starting structures in PBEsol, relaxed in VASP, given its energies by single points in our DFT code, corrected for its size, and set against HSE06's band edges", "program": "VASP 6.6.1 for the supercells' structures, with our DFT code for their energies, our DFT code for the band edges and the permittivity, our DFT code for the search for higher spins, and pydefect 0.10.1 for the correction", "known_error": "Twenty donors' levels were 0.15 eV from measured ones on average, but the seven deeper than 0.1 eV were 0.4 off and the worst 1.4; formation energies were 0.5 eV off for Schottky and Frenkel pairs, nearly all in halides, and a like calculation of neutral oxygen vacancies was 0.8 eV off. All those tests but the oxygen vacancies' had VASP's energies for the supercells, and not our DFT code's. For those energies the cells weren't relaxed again in our DFT code, which would usually change the energies only slightly. A capture's relaxation and emission peak are more sensitive to that."}, "notes": ["Charges from +1 to −1 were calculated, in a supercell of 152 atoms whose images lie 10.2 Å apart. There, at one mean-value k-point, away from Γ, VASP relaxed twelve defect structures with PBEsol, and then, with r²SCAN+rVV10, the best at each charge that the defect held. A relaxation stops, often at its first step in the second functional, once it is predicted to gain under 4 meV more in the first or 8 meV in the second, and that gain is counted. One that runs out of steps may have up to 50 meV left. The size correction (after Kumagai and Oba) uses a static permittivity of 2.9 to 4.4 by axis. Of three sites it is on the one that is lowest at a charge of +1, by 0.24 and 0.59 eV in PBEsol. Its other charges were started only there, and on another site its levels may differ. Of the eight sites that O has, only three were calculated.", "The remaining notes are on the crystal's structure and ground state.", "In a crystal of molecules, the gap in r²SCAN+rVV10 was typically 35 to 45% narrower than by G₀W₀ in our tests."], "caution": "Some of these results are doubtful; see the notes after them.", "values": {"host_band_gap_eV": 3.24, "stable_charges": [1, 0, -1], "transition_levels": [{"charges": "+1/0", "above_valence_band_eV": 1.05, "below_conduction_band_eV": 2.19}, {"charges": "0/-1", "above_valence_band_eV": 3.09, "below_conduction_band_eV": 0.15}], "formation_energy_with_fermi_level_at_valence_band_top_eV": {"+1": -0.15, "0": 0.9, "-1": 4.0}, "formation_energy_with_fermi_level_in_mid_gap_eV": 0.9, "growth_for_these_energies": {"chemical_potentials_from_elements_at_0_K_eV": {"Cl": -1.38, "O": -2.08}, "in_equilibrium_with": ["the phases into which the crystal would decompose, in its place", "elemental C", "solid CO₂ from the Materials Project", "solid H₂O from the Materials Project", "solid NH₄HCO₃ from the Materials Project", "solid NH₄Cl from the Materials Project"]}, "unpaired_electrons": {"+1": 0, "0": 1, "-1": null}, "capture_of_a_carrier": {"charge_before": 1, "captures": "electron", "zero_phonon_line_eV": 2.19, "relaxation_energy_eV": 0.25, "mean_phonon_energy_meV": 113, "huang_rhys_factor": null, "classical_barrier_to_nonradiative_capture_eV": null, "emission_peak_if_radiative_eV": 1.94, "emission_width_at_300_K_eV": 0.4}}, "structure": {"cell": {"a": 8.009, "b": 9.905, "c": 10.643, "alpha": 109.5, "beta": 95.32, "gamma": 111.68}, "sites": [["C", "2i", 0.0116, 0.2828, 0.444], ["C", "2i", 0.0396, 0.1712, 0.6302], ["C", "2i", 0.0665, 0.7506, 0.7943], ["C", "2i", 0.0426, 0.8982, 0.2849], ["C", "2i", 0.0543, 0.7821, 0.4536], ["C", "2i", 0.1078, 0.7974, 0.6879], ["C", "2i", 0.0997, 0.3767, 0.2259], ["C", "2i", 0.139, 0.4185, 0.1068], ["C", "2i", 0.1739, 0.4163, 0.4631], ["C", "2i", 0.2208, 0.4602, 0.3558], ["C", "2i", 0.2228, 0.922, 0.2784], ["C", "2i", 0.2365, 0.8097, 0.4455], ["C", "2i", 0.3068, 0.1416, 0.0555], ["C", "2i", 0.3188, 0.875, 0.3579], ["C", "2i", 0.3169, 0.9986, 0.1908], ["C", "2i", 0.343, 0.5871, 0.0243], ["H", "2i", 0.0346, 0.0654, 0.7749], ["H", "2i", 0.1632, 0.8132, 0.8945], ["H", "2i", 0.2358, 0.8995, 0.7074], ["H", "2i", 0.198, 0.155, -0.0012], ["H", "2i", 0.2393, 0.6222, 0.9903], ["H", "2i", 0.3157, 0.7778, 0.5093], ["H", "2i", 0.3504, 0.5604, 0.3751], ["H", "2i", 0.3689, 0.0774, 0.9861], ["H", "2i", 0.343, 0.4882, 0.9393], ["H", "2i", 0.4144, 0.2565, 0.1268], ["H", "2i", 0.4579, 0.8895, 0.3511], ["H", "2i", 0.4789, 0.686, 0.0662], ["O", "2i", 0.0338, 0.3457, 0.993], ["O", "2i", 0.2169, 0.0548, 0.1336], ["O", "2i", 0.2496, 0.5005, 0.6999], ["O", "2i", 0.3112, 0.172, 0.7237], ["O", "2i", 0.2967, 0.2162, 0.5384], ["O", "2i", 0.3016, 0.5416, 0.1375], ["O", "2i", 0.4467, 0.6262, 0.6071], ["O", "2i", 0.4685, 0.0099, 0.1737], ["N", "2i", 0.2288, 0.1885, 0.6306], ["N", "2i", 0.2994, 0.5207, 0.5994]], "relaxed_in": "r²SCAN+rVV10", "starting_structure": "a measured one from the Crystallography Open Database"}, "ground_state": {"method": "r²SCAN+rVV10", "program": "our DFT code", "energy_above_hull_meV_per_atom": 406, "magnetic_order": "none"}, "notes_on_the_results": {"notes": ["Aligned by the mean electrostatic potential, HSE06's valence-band top lies 0.36 eV below r²SCAN+rVV10's, and its conduction-band bottom 0.43 eV above r²SCAN+rVV10's, whose gap is 2.45 eV with the supercell's settings. Unless it is said below, a deep level stays put while those edges move, so its depth changes by that edge's shift.", "The formation energies and levels are from single points in our DFT code with r²SCAN+rVV10, at the same k-point, on the structures that VASP relaxed: the perfect cell's and the defect's at charges of +1, 0 and −1. The elements' energies are our DFT code's too, as the chemical potentials are. The structures, the spins, the orbitals that decide which states count and the relaxation that follows a capture are VASP's. So are r²SCAN's own gap and band edges above, and the energy by which the perfect crystal traps a carrier, which therefore compares only roughly with the energies here.", "At a charge of +1, it has 1 N at 1.77 Å, where O had 1 N at 1.23 Å, and lies 0.3 Å off the site. At a charge of 0, with one unpaired electron and 52% of the atoms' spin on one N and one O, it has 1 N at 1.79 Å, where O had 1 N at 1.23 Å, and lies 0.4 Å off the site. At a charge of −1, it has 1 N at 2.11 Å and 4 H at 2.35 to 2.48 Å, where O had 1 N at 1.23 Å and 4 H at 2.28 to 2.48 Å, and lies 0.5 Å off the site.", "By these energies the crystal can't form from H₂, N₂ and O₂ at 1000 K and 1 bar (−0.71 eV for H, −1.03 eV for N and −1.10 eV for O), so, of the growths that its competing phases allow, the one that needs the least of those gases is taken, whether or not it is the best. These energies put the crystal 406 meV per atom above its competing phases of other formulas, so it is taken as level with them, which narrows the chemical potentials' range or fixes them.", "Where a closed shell's last filled and first empty orbitals lay close in energy and were at least partly localised, our DFT code relaxed it in r²SCAN+rVV10 both without spin and as a triplet. For the charge of −1, where they lay 0.08 eV apart, the triplet puts an electron into the conduction band, and so isn't counted as a state of the defect; its total energy is 0.14 eV higher than the closed shell's. With the true, wider gap the defect might hold such a triplet, so the spin at −1 is unsure in r²SCAN+rVV10. No state with opposed spins and no net moment was sought.", "At a charge of +1 the defect can capture an electron from the conduction-band bottom, which frees 2.19 eV. The atoms then move, by 3.7 amu^½ Å in mass-weighted distance, and give 0.25 eV to phonons, so the emission peaks at 1.94 eV. Of that relaxation, 0.07 eV is the correction for the cell's size, mostly for the ions' polarisation beyond it. The motion and its forces are only those within the cell. By the forces that set off that motion, the phonons' mean energy is 113 meV. That makes the band 0.40 eV wide at half its height in the cold, and 0.40 eV at 300 K. The classical barrier to capture and the Huang–Rhys factor are too sensitive to the small forces that were left on the initial structure to be given. Any error in HSE06's gap passes into these energies. Stiff modes rule the phonons' mean energy, and far softer ones the atoms' motion, so a Huang–Rhys factor made from that energy couldn't be trusted. The electron is taken from its band's edge, though by this method it first traps itself in this crystal, by perhaps 0.18 eV, which would lower the zero-phonon line by as much. In our tests in GaN, this method's emission peaks were 0.15 to 0.9 eV too low.", "With the Fermi level less than 0.15 eV above the valence-band top its energy is below zero, so it would form until it had pushed the Fermi level back. No growth is in equilibrium with so unstable a crystal. Its own atoms' chemical potentials are on average 0.41 eV higher than those that are used, and one element's may be many times that, which would shift the formation energies, but not the levels. The supercell's shape and volume were held, and the strain around this Cl reaches its images, so the formation energies may be too high or too low.", "The level (0/−1) lies inside r²SCAN's own conduction band, and would leave the gap if it moved with that edge to HSE06's. By this method, the last electron at a charge of −1 is bound hardly more deeply, if at all, than one that traps itself in the perfect crystal, which gains perhaps 0.18 eV with its self-interaction avoided. So it may belong or pass to the host, and that charge may not be stable. Only the nearest neighbours are listed, so longer bonds may be left out. HSE06 often makes so wide a gap too narrow, by a few tenths of an eV or, in the widest, by over 2 eV, so levels may lie further from one edge or both than is given, and one just inside the true gap may be missed. The edges' error also passes into the formation energies of charged states, and of those with a shallow or localised carrier.", "The remaining notes are on the crystal's structure and ground state.", "Its volume ends 5% smaller than in the measured structure from which it began. The calculation leaves out thermal and zero-point expansion."]}, "run_times": {"this_property": ["Our DFT code, r²SCAN single point, 2 runs (76 atoms): 18 s (18 k-points) and 54 s (60 k-points) on 16 vCPUs (Intel Xeon).", "Our DFT code, r²SCAN single point with band energies, 3 runs (76 atoms): from 26 s (36 k-points, bands at 4 k-points) to 76 s (18 k-points, bands at 70 k-points) on 16 vCPUs (Intel Xeon), summing to 2.5 min.", "Our DFT code, HSE06 single point with band energies (76 atoms, 12 k-points, bands at 4 k-points): 7.5 min on 32 vCPUs (Intel Xeon).", "Our DFT code, r²SCAN DFPT Γ-point phonons, permittivity and Born charges with their ground state (76 atoms, 36 k-points, further k-points of its own for the field's response): 13 min on 16 vCPUs (Intel Xeon).", "pydefect, finite-size charge corrections, 13 runs: 2 to 4 s each on 4 vCPUs, summing to 32 s.", "Our DFT code, r²SCAN+rVV10 relaxation of a supercell's atoms, to compare its spins, 2 runs (152 atoms, 1 k-point): 3.6 min (8 steps) and 22 min (spin-polarised, 17 steps) on 4 vCPUs (Intel Xeon).", "Our DFT code, r²SCAN+rVV10 single point, 4 runs (152 atoms, 1 k-point): from 1.7 min (spin-polarised) to 2.4 min (charged cell) on 4 vCPUs (Intel Xeon), summing to 7.8 min.", "Our DFT code, r²SCAN+rVV10 single point with band energies (76 atoms, 36 k-points, bands at 4 k-points): 43 s on 16 vCPUs (Intel Xeon).", "Its runs, timed or not, include those on the perfect crystal, and any on an element, but not those behind its hull of competing phases."]}}